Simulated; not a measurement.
{"formula": "Co2(SeO3)Cl2", "space_group": "P2_1/m", "property": "refractive index and optical absorption", "method": {"name": "r²SCAN+U+rVV10 by independent particles, moved to HSE06's gap, without excitons, local fields, phonons or spin–orbit coupling", "program": "dft", "known_error": "We have no test on magnets, and in our tests on 54 other crystals with direct gaps over 1.2 eV, it missed the refractive index measured below the gap by 3% on average."}, "notes": ["In a magnet one shift for all transitions is crude, and those within an ion's own shell, which colour many such crystals, are missing. Its magnetic order, with its orbitals, has less symmetry than the given structure, and so adds to any difference between polarisations. Domains, or warmth, would average that part out. Local fields would lower the index and the absorption most for light polarised perpendicular to its layers. In our tests on four layered semiconductors, that index less the one within the layers was 0.2 to 0.6 too high, so a large birefringence may be half the real one, and a small one many times too small or of the wrong sign.", "The onsets share the error of HSE06's gap. In our tests on 44 magnetic insulators of 3d metals, HSE06 missed the measured gap, mostly an edge of absorption, by 0.7 eV on average, and was usually too wide.", "The remaining notes are on the crystal's structure and ground state.", "In our tests on oxides, the gap in r²SCAN with a U missed measured ones by 0.5 eV on average, and was about as often too wide as too narrow.", "r²SCAN+U+rVV10 can choose the wrong magnetic order, or give one to a crystal that really has none."], "values": {"refractive_index_at_long_wavelengths": 1.95, "electronic_permittivity": 3.79, "refractive_index_at_589_nm": 1.99, "refractive_index_at_589_nm_by_polarisation": {"at 9° from c": 1.95, "along b": 1.96, "nearly perpendicular to the bc plane": 2.06}, "birefringence_at_long_wavelengths": 0.103, "birefringence_at_589_nm": 0.112, "abbe_number": 28, "onset_of_direct_absorption_at_1_per_μm_eV": 4.12, "onset_above_band_gap_eV": 0.01, "onset_of_direct_absorption_at_10_per_μm_eV": 4.55, "direct_absorption_at_589_nm_per_μm": 0, "efficiency_of_an_ideal_solar_cell_0.5_μm_thick_by_direct_absorption_percent": 0.0}, "structure": {"cell": {"a": 4.98, "b": 6.501, "c": 8.134, "beta": 105.59}, "sites": [["Co", "2a", 0, 0, 0], ["Co", "2e", 0.251, 0.25, 0.768], ["Se", "2e", 0.5877, 0.25, 0.2307], ["Cl", "2e", 0.1684, 0.25, 0.4822], ["Cl", "2e", 0.759, 0.25, 0.7849], ["O", "2e", 0.2645, 0.25, 0.0715], ["O", "4f", 0.2599, 0.5476, 0.8436]], "relaxed_in": "r²SCAN+U+rVV10 (U = 2.3 eV on Co)", "starting_structure": "a calculated one from the Open Quantum Materials Database"}, "ground_state": {"method": "r²SCAN+U+rVV10", "program": "dft", "energy_above_hull_meV_per_atom": 31, "magnetic_order": "antiferromagnetic"}, "notes_on_the_results": {"notes": ["Every transition is moved up by 1.12 eV, which makes the least direct gap 4.12 eV, as in HSE06. That is also its band gap, to within 0.02 eV.", "The transition across r²SCAN+U+rVV10's least direct gap is weak: its Kane energy 2|p|²/m is 0.06 eV, as a mean over polarisations. Several states lie at each end, and the Kane energy is summed over those at one end. The first transition at that point whose mean Kane energy is 1 eV or more lies 1.86 eV higher.", "Some polarisation reaches 1 per μm at 4.12 eV, and at 4.39 eV all of them do, a spread of 0.28 eV. The first polarisation lies at 51° from a and the last along b, 90° apart.", "Up to 11 eV, the mean ε₂, smoothed by 0.1 eV, has a peak of 4.3 at 6.7 eV."]}, "run_times": {"this_property": ["HSE06 single point with band energies (32 atoms, 18 k-points, bands at 7 k-points, spin-polarised): 76 s on 32 vCPUs (AMD EPYC).", "r²SCAN+U+rVV10 single point with independent-particle optics (32 atoms, 84 k-points, 42-point k-mesh for the optics, 308 bands, k·p interpolation between the k-points, spin-polarised): 3.8 min on 16 vCPUs (Intel Xeon).", "r²SCAN+U+rVV10 single point with independent-particle optics (32 atoms, 84 k-points, 1 k-point for the optics, 93 empty bands, spin-polarised): 4.4 min on 16 vCPUs (Intel Xeon).", "Together these used 2.9 vCPU-hours."]}}